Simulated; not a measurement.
{"material": "amorphous SiO₂/largely crystalline HfO₂ with an oxide layer of 75% Tb and 25% P", "family": "dipole layers between amorphous silica and largely crystalline hafnia", "design": {"dopant": "Tb", "codopant": "P", "share": 25}, "added_cations_1e14_per_cm2": {"P": 1.81, "Tb": 5.44}, "method": "Learned potentials made this structure. NEP89 quenched the two films, and PET-MAD relaxed them, and then, with every mass set to 25 u, melted the middle of the stack at 5000 K, held it at 3200 K for 4.5 ps, cooled it to 1400 K in 9 ps and then to 100 K, and relaxed it. r²SCAN in our DFT code at 500 eV (PAW, Γ point, dipole correction) then relaxed it for up to 12 steps, towards 0.12 eV/Å. Atoms tagged 0 stayed where the potentials put them, and those tagged 2 moved as one body. The undoped stacks' and crystalline oxides' values were calculated beforehand in our DFT code, with the same PAW files. A threshold shift is the vacuum step of a blank, which is the same stack with a layer of HfO₂, less this stack's. The learned potential is poor for open 4f shells, so it melted Y in place of Tb, and only the DFT relaxation tells the two apart. There Tb is trivalent, with its 4f electrons held in the core, so their levels are left out of the gap. In trials with P alone, no chain of bonds joined the silica to the hafnia in 3 of 16 cells. The shift of such a cell is that of two separate faces with the oxide between them, and not of a bonded gate stack.", "check_against_measurements": "This method missed its check: for six elements, differences between mean shifts were 0.32 V off, where 0.25 was allowed and predicting no change gives 0.44. That supports a large change's direction, and not its size. The other quantities are unchecked. No measured shift was compared for P. No measured shift was compared for Tb.", "limits": "There is no silicon channel, gate metal or fixed charge, and the layer was put at the interface by hand. The potentials have no explicit long-range electrostatics. PET-MAD's energies favour large dipoles more than r²SCAN's do, so it probably exaggerates differences between layers. The slab's free faces can set its gap. The melt's height is fixed by an assumed volume for each oxide, which the added thickness mostly repeats.", "note": "This is one small glass. Its step scatters from glass to glass by 0.6 to 1.2 V, depending on the layer, so only the mean of many is a prediction. A state's shares are as our DFT code divides it among the atoms, and another division would give other shares.", "caution": "Some of these results are doubtful; see the notes after them.", "zero_of_the_shifts": "The blank only adds HfO₂ to HfO₂, which should shift nothing, yet its vacuum step lies 0.26 ± 0.05 V from that of the stack with no layer, for an unknown cause. So the zero of these shifts is unsure by about that much, and those from the blank were mostly more negative than the measured ones.", "threshold_shift_of_all_cells_V": {"mean": -0.314, "standard_error": 0.079, "cells": 126, "mean_from_the_stack_with_no_layer": -0.048}, "r2SCAN": {"vacuum_step_hafnia_less_silica_eV": -1.055, "slab_gap_eV": 4.315, "highest_filled_state_shares": {"O": 0.96, "Si": 0.0, "Hf": 0.03, "P": 0.0, "Tb": 0.0}, "lowest_empty_state_shares": {"O": 0.4, "Si": 0.0, "Hf": 0.6, "P": 0.0, "Tb": 0.0}, "threshold_shift_V": -0.048, "largest_force_left_eV_per_angstrom": 0.487, "dopants": {"P": {"effective_coordination_number": 3.88, "oxygen_bond_angstrom": 1.535, "share_of_its_oxygens_on_Si": 0.25, "share_of_its_oxygens_on_Hf": 0.38}, "Tb": {"effective_coordination_number": 5.31, "oxygen_bond_angstrom": 2.283, "share_of_its_oxygens_on_Si": 0.39, "share_of_its_oxygens_on_Hf": 0.61}}, "Si_O_Si_bridges": 42, "oxygens_on_one_Si": 12, "O_O_bonds": 0}, "structure_from_the_learned_potentials": {"cell_angstrom": [10.5, 10.5, 29.0], "elements": "O Si O Si O O Si Si O Si O Si O O O O Si O O O O Si Si O O O Si O O O O O Si O O O O Si O O O O Si O O Si Si Si O O O Si O O Si O O O O O O Si Si O O O O O Si Si Si Si O O O O O Hf O Hf O Hf O O O O Hf O O O Hf O O O Hf Hf O O O O O Hf O O O Hf O O O O O Hf Hf Hf Hf Hf Hf O O Hf O O O O Hf Hf O Hf O O Hf O Hf O O O O Hf Hf Hf O O O O P O O O O O Tb O O O O O Tb O O Tb Tb Tb O O P Tb", "tags": "1100011110000011101010000110011010101000100101000000110010011111111111001212111211112212122112111112212212221221121221222122121222221111221212111111111111111111111111", "positions_angstrom": [[0.542, 7.483, 12.09], [7.11, 3.954, 10.558], [5.775, 4.204, 5.379], [0.482, 7.724, 6.022], [7.397, 4.171, 7.389], [2.81, 3.686, 9.785], [5.818, 10.354, 10.906], [10.175, 6.785, 13.264], [6.648, 3.535, 12.022], [7.151, 4.893, 5.942], [1.87, 5.605, 8.258], [2.647, 4.184, 8.268], [4.549, 8.046, 6.28], [10.038, 4.964, 7.254], [6.734, 2.857, 9.443], [6.409, 5.498, 10.531], [5.892, 6.801, 9.714], [0.224, 9.252, 5.478], [7.261, 7.758, 9.766], [6.677, 8.81, 7.393], [6.354, 9.283, 12.145], [1.114, 0.074, 5.931], [10.056, 5.0, 5.623], [2.691, 8.866, 8.184], [0.391, 0.531, 7.299], [9.289, 5.764, 12.235], [2.101, 3.234, 11.188], [0.072, 7.45, 7.598], [1.223, 1.496, 5.15], [10.191, 6.012, 9.751], [0.216, 9.987, 11.533], [8.544, 4.627, 5.118], [3.477, 8.734, 9.707], [0.797, 4.043, 5.142], [1.911, 9.201, 13.485], [3.434, 2.932, 5.434], [6.994, 10.265, 9.738], [5.918, 7.465, 6.911], [4.088, 4.281, 7.533], [10.306, 6.548, 5.14], [6.753, 0.066, 14.735], [8.363, 1.619, 7.484], [0.286, 5.98, 8.278], [0.781, 4.212, 11.358], [2.669, 10.062, 5.984], [7.093, 3.803, 13.554], [9.507, 0.617, 8.106], [7.537, 9.067, 8.739], [5.611, 6.534, 8.204], [2.092, 7.518, 5.97], [8.942, 9.605, 8.211], [4.738, 3.371, 6.336], [9.568, 1.685, 12.193], [9.808, 1.135, 9.618], [7.131, 2.637, 7.874], [1.788, 3.089, 7.396], [8.719, 4.049, 10.45], [5.706, 2.26, 7.107], [6.842, 6.506, 5.974], [3.141, 3.199, 12.373], [5.459, 1.164, 11.698], [0.047, 0.998, 11.045], [5.956, 9.509, 13.837], [4.435, 10.049, 13.721], [1.468, 1.736, 10.981], [4.51, 9.936, 9.98], [4.475, 7.441, 10.179], [2.322, 8.736, 10.789], [1.312, 8.891, 12.042], [9.937, 4.975, 10.965], [1.808, 2.898, 5.758], [3.081, 8.616, 6.618], [0.329, 0.57, 18.03], [1.924, 9.008, 23.878], [5.104, 8.046, 19.478], [5.424, 9.005, 23.874], [4.573, 9.142, 16.317], [0.315, 6.726, 19.734], [6.847, 7.947, 17.642], [3.675, 2.608, 23.44], [1.767, 2.648, 20.05], [3.62, 1.336, 19.734], [5.674, 2.65, 19.809], [3.64, 5.504, 18.159], [3.677, 4.077, 22.049], [7.176, 4.076, 22.058], [5.359, 3.906, 18.344], [1.933, 6.564, 23.822], [3.494, 10.368, 18.348], [0.174, 4.08, 22.061], [7.174, 2.603, 23.444], [8.947, 7.692, 13.811], [5.458, 0.148, 20.131], [8.924, 6.564, 23.829], [1.532, 9.514, 18.464], [10.492, 1.646, 19.687], [5.92, 2.685, 16.969], [8.94, 0.275, 20.25], [1.962, 5.391, 20.233], [1.928, 3.756, 23.87], [7.178, 1.351, 21.858], [7.236, 1.613, 16.015], [3.682, 6.606, 21.864], [0.166, 1.354, 21.863], [2.119, 7.916, 19.652], [5.427, 5.195, 22.346], [0.172, 9.326, 22.064], [7.177, 6.604, 21.867], [9.04, 5.709, 19.978], [3.673, 9.326, 22.057], [8.922, 3.755, 23.878], [9.071, 4.366, 17.841], [1.964, 4.041, 18.614], [3.676, 7.857, 23.45], [2.969, 9.624, 15.176], [0.174, 7.859, 23.457], [8.924, 5.196, 22.354], [1.812, 0.16, 20.233], [5.425, 1.312, 23.81], [7.174, 7.856, 23.454], [3.673, 1.351, 21.858], [8.724, 2.746, 19.392], [7.176, 9.323, 22.059], [5.426, 6.562, 23.823], [5.485, 9.449, 18.002], [0.173, 2.608, 23.448], [3.566, 2.826, 18.347], [5.425, 10.44, 22.341], [0.176, 6.606, 21.872], [8.922, 9.007, 23.882], [1.923, 10.443, 22.346], [5.422, 3.754, 23.87], [3.726, 6.752, 19.853], [1.451, 9.153, 16.456], [8.94, 5.907, 16.534], [0.528, 5.566, 18.091], [1.922, 1.316, 23.814], [8.922, 10.443, 22.347], [7.235, 1.318, 19.704], [1.927, 5.196, 22.348], [8.658, 2.918, 16.55], [8.92, 1.313, 23.821], [0.369, 3.077, 17.9], [5.334, 5.408, 20.172], [9.671, 2.214, 13.661], [8.685, 3.411, 13.67], [4.852, 5.386, 16.074], [6.965, 0.434, 17.811], [2.491, 4.32, 16.404], [10.383, 8.179, 18.489], [0.712, 1.749, 16.082], [2.713, 6.837, 16.186], [6.213, 7.962, 14.274], [7.052, 5.04, 18.063], [2.674, 1.055, 15.24], [6.946, 5.357, 13.92], [0.366, 7.051, 16.343], [6.251, 2.726, 14.404], [9.252, 1.176, 14.717], [7.326, 7.127, 12.588], [6.887, 6.524, 15.973], [7.057, 6.731, 19.519], [0.548, 2.687, 14.031], [0.532, 6.169, 14.419], [3.403, 5.541, 16.511], [4.355, 1.82, 13.44]]}, "structure_after_r2SCAN": {"cell_angstrom": [10.5, 10.5, 29.0], "elements": "O Si O Si O O Si Si O Si O Si O O O O Si O O O O Si Si O O O Si O O O O O Si O O O O Si O O O O Si O O Si Si Si O O O Si O O Si O O O O O O Si Si O O O O O Si Si Si Si O O O O O Hf O Hf O Hf O O O O Hf O O O Hf O O O Hf Hf O O O O O Hf O O O Hf O O O O O Hf Hf Hf Hf Hf Hf O O Hf O O O O Hf Hf O Hf O O Hf O Hf O O O O Hf Hf Hf O O O O P O O O O O Tb O O O O O Tb O O Tb Tb Tb O O P Tb", "tags": "1100011110000011101010000110011010101000100101000000110010011111111111001212111211112212122112111112212212221221121221222122121222221111221212111111111111111111111111", "positions_angstrom": [[0.719, 7.37, 12.01], [7.044, 3.975, 10.52], [5.775, 4.204, 5.379], [0.482, 7.724, 6.022], [7.397, 4.171, 7.389], [2.726, 3.633, 9.779], [5.795, 10.439, 10.773], [10.245, 6.744, 13.144], [6.54, 3.592, 11.977], [7.151, 4.893, 5.942], [1.87, 5.605, 8.258], [2.647, 4.184, 8.268], [4.549, 8.046, 6.28], [10.038, 4.964, 7.254], [6.683, 2.86, 9.422], [6.387, 5.522, 10.487], [5.859, 6.829, 9.714], [0.224, 9.252, 5.478], [7.236, 7.79, 9.788], [6.677, 8.81, 7.393], [6.299, 9.391, 12.025], [1.114, 0.074, 5.931], [10.056, 5.0, 5.623], [2.691, 8.866, 8.184], [0.391, 0.531, 7.299], [9.253, 5.84, 12.133], [2.016, 3.191, 11.195], [0.072, 7.45, 7.598], [1.223, 1.496, 5.15], [10.156, 5.998, 9.724], [0.055, 9.873, 11.355], [8.544, 4.627, 5.118], [3.474, 8.779, 9.686], [0.797, 4.043, 5.142], [1.624, 9.338, 13.428], [3.434, 2.932, 5.434], [7.012, 10.321, 9.667], [5.918, 7.465, 6.911], [4.088, 4.281, 7.533], [10.306, 6.548, 5.14], [6.277, 0.386, 14.503], [8.363, 1.619, 7.484], [0.286, 5.98, 8.278], [0.688, 4.165, 11.345], [2.669, 10.062, 5.984], [7.044, 3.982, 13.464], [9.507, 0.617, 8.106], [7.537, 9.067, 8.739], [5.611, 6.534, 8.204], [2.092, 7.518, 5.97], [8.942, 9.605, 8.211], [4.738, 3.371, 6.336], [9.419, 1.576, 12.181], [9.776, 1.184, 9.596], [7.131, 2.637, 7.874], [1.788, 3.089, 7.396], [8.654, 4.041, 10.42], [5.706, 2.26, 7.107], [6.842, 6.506, 5.974], [3.054, 3.22, 12.384], [5.412, 1.245, 11.549], [-0.057, 0.949, 11.043], [5.756, 9.623, 13.653], [4.184, 9.932, 13.434], [1.375, 1.682, 11.069], [4.54, 9.968, 9.823], [4.449, 7.479, 10.173], [2.36, 8.888, 10.798], [1.23, 8.898, 11.951], [9.876, 4.954, 10.919], [1.808, 2.898, 5.758], [3.081, 8.616, 6.618], [0.209, 0.954, 17.751], [1.554, 9.239, 23.636], [4.754, 8.263, 19.286], [5.054, 9.237, 23.632], [4.377, 9.15, 16.137], [-0.046, 7.034, 19.476], [6.56, 8.158, 17.503], [3.305, 2.84, 23.198], [1.407, 2.924, 19.906], [3.284, 1.544, 19.485], [5.197, 2.84, 19.553], [3.221, 5.708, 17.892], [3.307, 4.309, 21.807], [6.806, 4.308, 21.816], [4.942, 4.078, 18.053], [1.563, 6.796, 23.581], [3.197, 10.58, 18.086], [-0.196, 4.312, 21.82], [6.803, 2.835, 23.203], [9.166, 7.844, 13.682], [5.105, 0.355, 19.901], [8.553, 6.795, 23.588], [1.202, 9.765, 18.21], [10.15, 1.901, 19.443], [5.527, 2.78, 16.811], [8.591, 0.524, 19.996], [1.593, 5.678, 20.027], [1.558, 3.988, 23.628], [6.808, 1.583, 21.617], [6.986, 1.807, 15.897], [3.312, 6.837, 21.622], [-0.204, 1.586, 21.622], [1.777, 8.161, 19.387], [5.057, 5.426, 22.104], [-0.198, 9.558, 21.822], [6.807, 6.836, 21.626], [8.71, 5.926, 19.704], [3.302, 9.557, 21.816], [8.552, 3.986, 23.636], [8.707, 4.631, 17.662], [1.572, 4.315, 18.499], [3.305, 8.088, 23.209], [2.811, 9.725, 15.016], [-0.196, 8.091, 23.216], [8.554, 5.427, 22.112], [1.471, 0.4, 19.99], [5.055, 1.543, 23.568], [6.804, 8.088, 23.212], [3.303, 1.582, 21.616], [8.325, 2.992, 19.186], [6.806, 9.555, 21.818], [5.055, 6.793, 23.582], [5.199, 9.642, 17.836], [-0.198, 2.839, 23.206], [3.074, 2.997, 18.035], [5.055, 10.671, 22.099], [-0.194, 6.838, 21.63], [8.552, 9.239, 23.64], [1.552, 10.675, 22.105], [5.051, 3.985, 23.629], [3.366, 6.978, 19.615], [1.236, 9.308, 16.258], [8.567, 6.203, 16.386], [0.236, 5.902, 17.84], [1.552, 1.547, 23.573], [8.552, 10.675, 22.106], [6.877, 1.573, 19.49], [1.557, 5.428, 22.106], [8.216, 3.268, 16.36], [8.55, 1.544, 23.579], [-0.034, 3.404, 17.802], [4.925, 5.616, 19.93], [9.451, 2.196, 13.622], [8.627, 3.508, 13.489], [4.464, 5.405, 15.869], [6.692, 0.606, 17.643], [2.077, 4.462, 16.157], [10.017, 8.52, 18.283], [1.116, 2.241, 16.0], [2.4, 6.971, 15.835], [6.261, 8.169, 14.175], [6.624, 5.236, 17.834], [2.787, 1.195, 15.088], [6.929, 5.556, 13.765], [-0.02, 7.325, 16.052], [6.138, 3.006, 14.353], [8.815, 1.274, 14.636], [7.438, 7.346, 12.508], [6.506, 6.67, 15.864], [6.686, 6.914, 19.322], [0.369, 2.55, 14.002], [0.382, 6.015, 14.352], [3.016, 5.682, 16.252], [4.391, 1.851, 13.362]]}, "notes_on_the_results": {"known_limit": "Where our DFT code holds a lanthanide's 4f shell in the core, it uses pslibrary's PAW files with an added f projector. That projector was set by agreement with VASP, so a repeat in VASP isn't wholly independent. "}, "run_times": ["melt and quench of 2 cells with the learned potential PET-MAD, 64 runs (166 atoms): 2,420 to 5,360 s each on 4 vCPUs (AMD EPYC, Intel Xeon).", "r²SCAN relaxation in our DFT code, 128 runs (166 atoms): 146 to 1,028 s each on 16 vCPUs (AMD EPYC, Intel Xeon).", "HSE06 single point in our DFT code, 4 runs (166 atoms): 544 to 955 s each on 16 vCPUs (AMD EPYC, Intel Xeon)."]}